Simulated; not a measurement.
{"formula": "Ti4Zn3Ga", "space_group": "Pmmm", "property": "electric field gradients and quadrupole couplings", "method": {"name": "r²SCAN", "program": "dft", "known_error": "In our tests on 74 crystals, none a known magnet or with a U, 83 quadrupole couplings lay typically 10% from the measured ones, but small ones can be far off, and in four salts with nearly degenerate d orbitals Fe's Mössbauer splittings were mostly 1.6 to 3 times too large."}, "notes": ["The gradients are for atoms at rest. Vzz is the tensor's principal value of largest size. A coupling is the size of eQVzz/h, for the isotope's tabulated quadrupole moment Q (Stone, IAEA, INDC(NDS)-0833, 2021). A site's number counts its element's sites in the structure's order.", "The gradients are those of the magnetic state, whose order, uneven filling of the orbitals or slight distortion can give a site a gradient or an asymmetry that the structure's symmetry forbids. Where it makes a site's atoms differ, the largest is given. An NQR line leaves out the hyperfine field of that order, which would split it.", "The remaining notes are on the crystal's structure and ground state.", "r²SCAN can give a metal moments that are too large, or that the real one lacks, and can choose the wrong order."], "caution": "Some of these results are doubtful; see the notes after them.", "values": {"sites": {"Ti1": {"Vzz_1e21_V_per_m2": 1.77, "asymmetry": 0.05, "isotope": "49Ti", "quadrupole_coupling_size_MHz": 10.6, "highest_NQR_line_MHz": 2.27}, "Ti2": {"Vzz_1e21_V_per_m2": -1.6, "asymmetry": 0.81, "isotope": "49Ti", "quadrupole_coupling_size_MHz": 9.53, "highest_NQR_line_MHz": 1.9}, "Ti3": {"Vzz_1e21_V_per_m2": 1.6, "asymmetry": 0.56, "isotope": "49Ti", "quadrupole_coupling_size_MHz": 9.58, "highest_NQR_line_MHz": 1.98}, "Zn1": {"Vzz_1e21_V_per_m2": -4.13, "asymmetry": 0.0, "isotope": "67Zn", "quadrupole_coupling_size_MHz": 12.2, "highest_NQR_line_MHz": 3.66}, "Zn2": {"Vzz_1e21_V_per_m2": -5.12, "asymmetry": 0.02, "isotope": "67Zn", "quadrupole_coupling_size_MHz": 15.1, "highest_NQR_line_MHz": 4.53}, "Ga": {"Vzz_1e21_V_per_m2": -6.77, "asymmetry": 0.03, "Vzz_axis": "along a", "isotope": "69Ga", "quadrupole_coupling_size_MHz": 28.0, "highest_NQR_line_MHz": 14.0}}}, "structure": {"cell": {"a": 3.901, "b": 3.979, "c": 7.958}, "sites": [["Ti", "1a", 0, 0, 0], ["Ti", "1c", 0, 0, 0.5], ["Ti", "2r", 0, 0.5, 0.2497], ["Zn", "1f", 0.5, 0.5, 0], ["Zn", "2s", 0.5, 0, 0.2473], ["Ga", "1h", 0.5, 0.5, 0.5]], "relaxed_in": "r²SCAN", "starting_structure": "a calculated one from the Alexandria database"}, "ground_state": {"method": "r²SCAN", "program": "dft", "energy_above_hull_meV_per_atom": 8, "magnetic_order": "antiferromagnetic"}, "notes_on_the_results": {"notes": ["By Löwdin's projections, Ga's p orbital along the axis of Vzz holds 1.04 electrons, and the two across it 1.02 each on average. These counts move charge from anions to cations, so they compare only between sites with like neighbours, and to about 0.03 electron. In our tests an imbalance of under 0.2 electron followed the gradient poorly.", "At Ti1, Ti2, Ti3, Zn1 and Zn2, a coarser mesh of k-points may change the gradient by up to a quarter, or by 0.04 × 10²¹ V/m² where it is small.", "Where the asymmetry is near 1, Vzz's sign and axis say little."]}, "run_times": {"this_property": ["r²SCAN single point with electric field gradients, 2 runs (16 atoms, spin-polarised): 35 s (400 k-points) and 64 s (784 k-points) on 16 vCPUs (AMD EPYC).", "r²SCAN single point (16 atoms, 400 k-points, spin-polarised): 45 s on 16 vCPUs (AMD EPYC).", "Together these used 38 vCPU-minutes."]}}